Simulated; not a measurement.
{"formula": "La2AgCuO2S2", "space_group": "P-4m2", "property": "orbital make-up of the electronic states", "method": {"name": "r²SCAN, with Löwdin's projections of the states", "program": "our DFT code", "known_error": "In our tests on 61 crystals, our DFT code and VASP agreed within 0.05 eV on a centre and 1 point on a share nine times in ten, but another choice of orbitals often changes a share by 10 to 60% of itself, and typically moves a centre by 0.1 eV, or by 0.3 for an early metal's d and 0.7 for a metal's p."}, "notes": ["Our DFT code projects the states on free atoms' orbitals, made orthogonal by Löwdin's method, and our own script averages over energy, so counts and shares are approximate.", "A shell's centre is the mean energy of the middle 80% of its filled states, over all its element's atoms, and its marks are the means around their 10% and 90% points. Its count includes its share of the bonds, so a formally empty shell has one too.", "What a shell has below the lowest energy that is counted, as in the 2s bands of N, O and F, is left out, so its count can be short.", "Energies are from the valence-band top, and states are counted down to −12 eV. A shell may have gaps between its marks, so its centre is a mean and needn't be a level. Weight in a distant band can pull a mark far out, and the centre too.", "The shares of the highest filled and the lowest empty state are means over any states that are degenerate with them. Those within 0.3 eV can differ, since a flatter band nearby can outweigh that state.", "The d shell of La is wide enough to take in part of the neighbours' states, so its weight in the filled states can be too high.", "The f shell of La is empty in the free atom, so its count is mixed in from other states, and its weight in the filled states depends much on the projection.", "The remaining notes are on the crystal's structure and ground state.", "r²SCAN binds monovalent Cu in oxides too weakly against divalent Cu and the metal, by about 0.1 eV for each Cu atom in our test against measurement. So it makes Cu₂O unstable against CuO and Cu, though the real one is stable.", "r²SCAN puts Cu's and Ag's filled d levels too high, so such a compound's gap is typically 0.6 to 1.1 eV too narrow, and can close."], "caution": "Some of these results are doubtful; see the notes after them.", "values": {"filled_shells": {"Ag 4d": {"electrons_per_atom": 9.8, "centre_eV": -4.08, "lower_mark_eV": -5.2, "upper_mark_eV": -1.8}, "La 5d": {"electrons_per_atom": 1.3, "centre_eV": -3.52, "lower_mark_eV": -4.8, "upper_mark_eV": -1.8}, "La 4f": {"electrons_per_atom": 0.2, "centre_eV": -2.6, "lower_mark_eV": -3.8, "upper_mark_eV": -0.9}, "Cu 3d": {"electrons_per_atom": 9.8, "centre_eV": -1.48, "lower_mark_eV": -2.9, "upper_mark_eV": -0.6}, "O 2p": {"electrons_per_atom": 4.7, "centre_eV": -3.08, "lower_mark_eV": -4.0, "upper_mark_eV": -2.1}, "S 3p": {"electrons_per_atom": 4.9, "centre_eV": -3.1, "lower_mark_eV": -5.2, "upper_mark_eV": -0.6}}, "shares_within_0.3_eV_of_the_valence_band_top_percent": {"S 3p": 49, "Cu 3d": 34, "Ag 4d": 8, "O 2p": 3, "La 5d": 2, "La 4f": 1, "the rest": 2}, "shares_within_0.3_eV_of_the_conduction_band_bottom_percent": {"S 3p": 23, "La 5d": 6, "La 4f": 1, "O 2p": 1, "the rest": 69}, "shares_of_the_highest_filled_state_percent": {"S 3p": 55, "Cu 3d": 29, "Ag 4d": 9, "O 2p": 5, "La 5d": 1, "the rest": 1}, "shares_of_the_lowest_empty_state_percent": {"S 3p": 20, "La 5d": 4, "La 4f": 1, "the rest": 75}}, "structure": {"cell": {"a": 4.03, "c": 8.827}, "sites": [["Ag", "1a", 0, 0, 0], ["La", "2g", 0, 0.5, 0.3586], ["Cu", "1b", 0.5, 0.5, 0], ["O", "1c", 0.5, 0.5, 0.5], ["O", "1d", 0, 0, 0.5], ["S", "2g", 0, 0.5, 0.8224]], "relaxed_in": "r²SCAN", "starting_structure": "a calculated one from the Open Quantum Materials Database"}, "ground_state": {"method": "r²SCAN", "program": "our DFT code", "energy_above_hull_meV_per_atom": 33, "magnetic_order": "none"}, "notes_on_the_results": {"notes": ["The rest of the states lies in shells that aren't named, such as most elements' outer s, or in no orbital, as between the atoms. At the conduction-band bottom it is so large that the named shells are a poor description. Most metals' empty p shells aren't projected on, so their neighbours' counts and shares take in part of that weight."]}, "run_times": {"this_property": ["Our DFT code, r²SCAN single point with density of states (8 atoms, 108 k-points, 1,372-point k-mesh for the density of states): 13 s on 16 vCPUs (AMD EPYC)."]}}